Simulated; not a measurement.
{"formula": "Ba3MnTi2O8", "space_group": "P-3m1", "property": "electric field gradients and quadrupole couplings", "method": {"name": "r²SCAN+U (U = 1.7 eV on Mn and 1.4 eV on Ti)", "program": "dft", "known_error": "In our tests on 74 crystals, none a known magnet or with a U, 83 quadrupole couplings lay typically 10% from the measured ones, but small ones can be far off, and in four salts with nearly degenerate d orbitals Fe's Mössbauer splittings were mostly 1.6 to 3 times too large."}, "notes": ["The gradients are for atoms at rest. Vzz is the tensor's principal value of largest size. A coupling is the size of eQVzz/h, for the isotope's tabulated quadrupole moment Q (Stone, IAEA, INDC(NDS)-0833, 2021). A site's number counts its element's sites in the structure's order.", "The gradients are those of the magnetic state, whose order, uneven filling of the orbitals or slight distortion can give a site a gradient or an asymmetry that the structure's symmetry forbids. Where it makes a site's atoms differ, the largest is given. An NQR line leaves out the hyperfine field of that order, which would split it.", "The remaining notes are on the crystal's structure and ground state.", "In our tests on oxides of divalent Mn or Ni, the gap in r²SCAN with a U was mostly too narrow, by up to 1.8 eV.", "r²SCAN+U can choose the wrong magnetic order, or give one to a crystal that really has none."], "caution": "The crystal's structure or ground state is in some doubt; see the notes after the results.", "values": {"sites": {"Ba1": {"Vzz_1e21_V_per_m2": -15.8, "asymmetry": 0.0, "isotope": "137Ba", "quadrupole_coupling_size_MHz": 90.0, "highest_NQR_line_MHz": 45.0}, "Ba2": {"Vzz_1e21_V_per_m2": -6.68, "asymmetry": 0.0, "isotope": "137Ba", "quadrupole_coupling_size_MHz": 38.1, "highest_NQR_line_MHz": 19.1}, "Mn": {"Vzz_1e21_V_per_m2": -2.47, "asymmetry": 0.0, "Vzz_axis": "along c", "isotope": "55Mn", "quadrupole_coupling_size_MHz": 19.7, "highest_NQR_line_MHz": 5.91}, "Ti": {"Vzz_1e21_V_per_m2": -4.61, "asymmetry": 0.0, "isotope": "49Ti", "quadrupole_coupling_size_MHz": 27.5, "highest_NQR_line_MHz": 5.9}, "O1": {"Vzz_1e21_V_per_m2": -1.82, "asymmetry": 0.0, "isotope": "17O", "quadrupole_coupling_size_MHz": 1.13, "highest_NQR_line_MHz": 0.338}, "O2": {"Vzz_1e21_V_per_m2": 1.42, "asymmetry": 0.77, "isotope": "17O", "quadrupole_coupling_size_MHz": 0.878, "highest_NQR_line_MHz": 0.241}}}, "structure": {"cell": {"a": 5.853, "c": 7.489}, "sites": [["Ba", "1a", 0, 0, 0], ["Ba", "2d", "1/3", "2/3", 0.3501], ["Mn", "1b", 0, 0, 0.5], ["Ti", "2d", "1/3", "2/3", 0.784], ["O", "2d", "1/3", "2/3", 0.0214], ["O", "6i", 0.1683, 0.8317, 0.6849]], "relaxed_in": "r²SCAN+U (U = 1.7 eV on Mn and 1.4 eV on Ti)", "starting_structure": "a calculated one from the Alexandria database"}, "ground_state": {"method": "r²SCAN+U", "program": "dft", "energy_above_hull_meV_per_atom": 25, "magnetic_order": "ferromagnetic", "kind_of_order_is_decided_in_this_method": false}, "notes_on_the_results": {"notes": ["By Löwdin's projections, Mn's d orbitals hold 5.21 electrons, and dxy + dx²−y² − (dxz + dyz)/2 − dz² is −0.01, with z along the axis of Vzz. These counts move charge from anions to cations, so they compare only between sites with like neighbours, and to about 0.03 electron. A positive imbalance makes Vzz more positive, but uneven p orbitals, which aren't counted, often outweigh it.", "The remaining notes are on the crystal's structure and ground state.", "The magnetic order is undecided, since the lowest states are too close to rank with confidence.", "The gap depends on the order: in r²SCAN+U and on the same k-points, another state, with opposed spins and no net moment, has a gap that is 0.05 eV wider."]}, "run_times": {"this_property": ["r²SCAN+U single point with electric field gradients (14 atoms, 288 k-points, spin-polarised): 17 s on 16 vCPUs (AMD EPYC).", "r²SCAN+U single point (14 atoms, 288 k-points, spin-polarised): 17 s on 16 vCPUs (AMD EPYC).", "Together these used 9.1 vCPU-minutes."]}}